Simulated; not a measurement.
{"formula": "Ba2ThO4", "space_group": "Pbam", "property": "band gap", "method": {"name": "HSE06, without phonons or spin–orbit coupling, but for the values that name the coupling", "program": "dft", "known_error": "In our tests on crystals other than halides to which it gave 4 to 6 eV, HSE06 missed 14 measured band gaps by 0.4 eV on average, nearly always too narrow, and 28 edges of absorption by as much, either way."}, "notes": ["The change that spin–orbit coupling makes to the gap is from HSE06 made self-consistent with it.", "Coordinates of k are in the reciprocal axes of the conventional cell."], "structure": {"cell": {"a": 6.472, "b": 11.134, "c": 3.752}, "sites": [["Ba", "4g", 0.0554, 0.3217, 0], ["Th", "2b", 0, 0, 0.5], ["O", "4g", 0.2164, 0.0417, 0], ["O", "4h", 0.1413, 0.8125, 0.5]], "relaxed_in": "r²SCAN", "starting_structure": "a calculated one from the Alexandria database"}, "values": {"band_gap_eV": 4.54, "gap_type": "indirect", "valence_top_at": "zone-boundary point k = (0, 0, 0.5)", "conduction_bottom_at": "Γ", "least_direct_gap_eV": 4.68, "least_direct_gap_at": "Γ", "band_gap_with_spin_orbit_eV": 4.3, "least_direct_gap_with_spin_orbit_eV": 4.5}, "ground_state": {"method": "r²SCAN", "program": "dft", "energy_above_hull_meV_per_atom": 0, "band_gap_eV": 3.58, "band_gap_with_spin_orbit_eV": 3.36, "magnetic_order": "none"}, "run_times": {"this_property": ["HSE06 single point with band energies, 2 runs (14 atoms): 11 s (20 k-points, bands at 1 k-point) and 38 s (30 k-points, bands at 7 k-points) on 16 vCPUs (AMD EPYC).", "HSE06+SOC single point with band energies (14 atoms, 20 k-points, bands at 1 k-point): 79 s on 16 vCPUs (AMD EPYC).", "Together these used 34 vCPU-minutes."]}}